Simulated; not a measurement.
{"formula": "Ag2CdGeS4", "space_group": "Pmn2_1", "property": "core-level shift in X-ray photoemission", "of": {"line": "Cd 3d", "reference": "cadmium, in space group 194"}, "method": {"name": "r²SCAN without spin–orbit coupling, with a core electron taken out of one atom in a supercell of 32 atoms, and the valence electrons relaxed (ΔSCF). Our own script subtracts the reference crystal's result", "program": "VASP 6.6.1, with our DFT code and pydefect 0.10.1 for a charged supercell's images", "known_error": "In our tests on 31 lines of mostly covalent crystals with a gap and no oxygen or halogen, it missed the measured shifts by 0.3 eV on average, usually too high, and by about 0.9 in diamond, AlN and ZnS, while in ionic oxides most shifts were about 1 eV too high."}, "notes": ["The hole leaves the supercell charged. The screening part includes a correction of +0.37 eV for its periodic images, with the electrons' permittivity of 6.0 to 6.5 that our DFT code gives in r²SCAN.", "Counted from the valence band's top, as the known error's measurements of such crystals are too, a shift tells as much of that top as of the atom's charge. Counted from the Fermi level, as most spectra are, the line would lie higher by up to that top's real distance from the conduction band. The top is r²SCAN's, whose error differs between kinds of state, so a small shift between two crystals with unlike tops may be the functional's.", "A positive shift is a higher binding energy than the reference's. The initial-state part is from the level's depth in the ground state, and the screening part is positive where the hole is screened less well than in the reference. Satellites, vibrations and surfaces are left out.", "The level's depth is from the crystal's own cell, and the screening part from two runs of the supercell with the same settings, with the hole and without. There the hole's atom is a species of its own, and the others may have softer PAW files.", "The reference was calculated at its measured structure.", "The remaining notes are on the crystal's structure and ground state.", "r²SCAN puts Cu's and Ag's filled d levels too high, so such a compound's gap is typically 0.6 to 1.1 eV too narrow, and can close."], "structure": {"cell": {"a": 7.79, "b": 7.096, "c": 6.656}, "sites": [["Ag", "4b", 0.242, 0.1725, 0], ["Cd", "2a", 0, 0.3583, 0.4812], ["Ge", "2a", 0, 0.6734, 0.9847], ["S", "2a", 0, 0.3809, 0.8657], ["S", "2a", 0, 0.68, 0.319], ["S", "4b", 0.2317, 0.8308, 0.8778]], "relaxed_in": "r²SCAN", "starting_structure": "a calculated one from the Materials Project"}, "values": {"binding_energy_from_the_valence_band_top_eV": 404.79, "binding_energy_shift_eV": -0.41, "initial_state_part_eV": -1.49, "screening_part_eV": 1.08, "counted_from": "the valence band's top", "reference_counted_from": "the Fermi level"}, "ground_state": {"method": "r²SCAN", "program": "our DFT code", "energy_above_hull_meV_per_atom": 0, "magnetic_order": "none"}, "run_times": {"this_property": ["Our DFT code, r²SCAN DFPT permittivity and Born charges with their ground state (16 atoms, 96 k-points, further k-points of its own for the field's response): 1.7 min on 16 vCPUs (AMD EPYC).", "pydefect, image-charge correction: 1 s on 4 vCPUs (Intel Xeon).", "Its runs, timed or not, include those on its reference."]}}